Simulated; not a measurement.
{"formula": "TlAs2O6", "space_group": "P-31m", "property": "relaxed structure and formation energy", "method": {"name": "r²SCAN", "program": "our DFT code", "known_error": "On oxides and halides in our tests, it missed measured formation enthalpies by 0.07 eV per atom and volumes by 1% on average. Its competing phases and elements may have used any of our builds. Put on one zero, their energies agreed within 0.13 meV per atom in nine of ten, but about one magnetic run in fifty ended in another state."}, "notes": ["A learned potential took the relaxation's first steps, and DFT finished it. No distortion of lower symmetry was looked for, except any that an order of spins or orbitals brings, so the crystal may be unstable against one.", "The values with spin–orbit coupling rest on a further run, with no atom moved. All the others leave it out. In our tests on six compounds, our DFT code and VASP differed by 0.01 eV per atom on average in the coupling's effect on the formation energy.", "The hull is built from a list of measured and predicted phases of these elements, in the same method. Most of those were relaxed by a learned potential and then loosely by DFT, which in a few left the potential's cell as it was.", "Without spin–orbit coupling, which lowers free atoms of Tl, Pb, Bi and Po, the cohesive energy is too high.", "A label such as Tl1 counts that element's sites, in the structure's order.", "The formation energy is relative to hcp Tl, black As (not its usual form) and O₂ molecules.", "Our list of phases has no other structure of this formula, so none was compared.", "The gap in r²SCAN is typically 20 to 30% too narrow, by our tests."], "structure": {"cell": {"a": 4.868, "c": 11.154}, "sites": [["Tl", "1a", 0, 0, 0], ["Tl", "1b", 0, 0, 0.5], ["As", "4h", "1/3", "2/3", 0.2201], ["O", "6k", 0.3749, 0, 0.1227], ["O", "6k", 0.3809, 0, 0.6935]], "relaxed_in": "r²SCAN", "before_relaxation": {"source": "a calculated one from the Open Quantum Materials Database", "space_group": "P-31m", "cell": {"a": 4.897, "c": 10.926}, "sites": [["Tl", "1a", 0, 0, 0], ["Tl", "1b", 0, 0, 0.5], ["As", "4h", "1/3", "2/3", 0.225], ["O", "6k", 0.3762, 0, 0.1242], ["O", "6k", 0.3791, 0, 0.685]]}}, "values": {"formation_energy_eV_per_atom": -1.237, "energy_above_hull_meV_per_atom": 0, "cohesive_energy_eV_per_atom": 4.0, "band_gap_eV": 1.52, "gap_is_direct": false, "least_direct_gap_eV": 1.88, "density_g_per_cm3": 6.53, "volume_Å3_per_atom": 12.72, "magnetic_order": "none", "formation_energy_with_spin_orbit_eV_per_atom": -1.218, "band_gap_with_spin_orbit_eV": 1.51, "least_direct_gap_with_spin_orbit_eV": 1.88, "dimensions_of_bonding": 3, "is_polar": false, "nearest_neighbours_Å": {"As–O": 1.8, "Tl–O": 2.28}, "neighbours": {"Tl1": "6 O at 2.28 Å [TlO₆ octahedron]", "Tl2": "6 O at 2.85 Å", "As": "6 O (3 at 1.80 and 3 at 1.88 Å) [AsO₆ octahedron, angles 80 to 97°]", "O1": "2 As at 1.88 Å (97° apart) and 1 Tl at 2.28 Å", "O2": "2 As at 1.80 Å (103° apart) and 1 Tl at 2.85 Å"}, "lowest_mixture_of_other_formulas": [{"formula": "Tl2As2O7", "space_group": "P-1", "share_of_atoms": 0.611, "formation_energy_eV_per_atom": -1.196, "structure_is_by_analogy": true}, {"formula": "As2O5", "space_group": "P2_12_12_1", "share_of_atoms": 0.389, "formation_energy_eV_per_atom": -1.209, "structure_is_from": "the Materials Project"}], "energy_above_that_mixture_meV_per_atom": -36}, "notes_on_the_results": {"notes": ["Through its 6 O, each Tl shares corners with 12 As. Through its 6 O, As shares edges with 3 As, and corners with 6 Tl.", "The relaxed crystal is itself among the listed phases, one from OQMD.", "No moments survive from a start with parallel spins.", "The band gap is indirect, from M to A. The least direct gap lies at A."]}, "run_times": {"relaxation_and_ground_state": ["Our DFT code, r²SCAN single point, 2 runs (18 atoms): 9 s (32 k-points) and 11 s (48 k-points, spin-polarised) on 4 vCPUs (AMD EPYC).", "Our DFT code, r²SCAN relaxation (18 atoms, 48 k-points, 7 steps): 15 s on 4 vCPUs (AMD EPYC).", "Our DFT code, r²SCAN relaxation (18 atoms, 256 k-points, 2 steps): 8 s on 16 vCPUs (AMD EPYC).", "Our DFT code, r²SCAN single point with band energies (18 atoms, 48 k-points, bands at 54 k-points): 8 s on 16 vCPUs (AMD EPYC).", "Our DFT code, r²SCAN single point with band energies (18 atoms, 48 k-points, bands at 20 k-points): 11 s on 4 vCPUs (AMD EPYC).", "Our DFT code, r²SCAN+SOC single point with band energies (18 atoms, 32 k-points, bands at 10 k-points): 10 s on 16 vCPUs (AMD EPYC).", "Together these used 10 vCPU-minutes."]}}